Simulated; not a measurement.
{"formula": "BaPd2Zn5", "space_group": "Immm", "property": "plasma frequency and Fermi velocity", "method": {"name": "r²SCAN", "program": "The DFT code and BoltzTraP2 26.3.1", "known_error": "In our tests on 28 metals, its plasma frequencies missed the measured ones by 13% in the median and were mostly too high, most of all in the magnets Fe and FeSn, at 1.7 and 2.6 times the measured."}, "notes": ["BoltzTraP2 interpolated the bands from 560 irreducible k-points. The sums over the Fermi surface are at 300 K, without spin–orbit coupling. The plasma frequency is Drude's, unscreened. All electrons are taken to have one mean free path λ, which isn't calculated. Correlations that make electrons heavier are left out."], "values": {"plasma_frequency_eV": 4.87, "rms_fermi_velocity_1e5_m_per_s": 6.24, "resistivity_times_mean_free_path_1e-16_ohm_m2": 14.0, "lowest_plasma_frequency_eV": 4.23, "highest_plasma_frequency_eV": 5.54, "resistivity_times_mean_free_path_along_best_axis_1e-16_ohm_m2": 10.5, "resistivity_times_mean_free_path_along_worst_axis_1e-16_ohm_m2": 18.3}, "structure": {"cell": {"a": 4.165, "b": 7.33, "c": 10.154}, "sites": [["Ba", "2a", 0, 0, 0], ["Pd", "4j", 0.5, 0, 0.2582], ["Zn", "2d", 0.5, 0, 0.5], ["Zn", "8l", 0, 0.1799, 0.3449]], "relaxed_in": "r²SCAN", "starting_structure": "a calculated one from the Alexandria database"}, "ground_state": {"method": "r²SCAN", "program": "dft", "energy_above_hull_meV_per_atom": 87, "magnetic_order": "none"}, "notes_on_the_results": {"notes": ["The plasma frequency is 5.54 eV along a, 4.75 along c and 4.23 along b, with a root mean square of 4.87. On their own k-mesh, these sums have 0.45 states per eV and atom at the Fermi level.", "The resistivity times λ is 10.5 × 10⁻¹⁶ Ω m² along a, 15.7 along c and 18.3 along b, with a harmonic mean of 14.0."]}, "run_times": {"this_property": ["r²SCAN single point with band energies (8 atoms, 288 k-points, bands at 98 k-points): 20 s on 4 vCPUs (AMD EPYC).", "r²SCAN single point with band energies, 4 runs (8 atoms, 288 k-points): from 14 s (bands at 244 k-points) to 24 s (bands at 560 k-points) on 16 vCPUs (AMD EPYC), summing to 69 s.", "BoltzTraP2, band interpolation and Boltzmann transport, 3 runs (8 atoms, 5 bands): from 6 s (98 irreducible k-points) to 8 s (244 irreducible k-points) on 4 vCPUs (AMD EPYC), summing to 21 s.", "Together these used 21 vCPU-minutes."]}}